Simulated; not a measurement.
{"formula": "Ir2PdSn4", "space_group": "R-3m", "property": "optical response and colour of a metal", "method": {"name": "r²SCAN", "program": "dft", "known_error": "In our tests on 21 metals, its reflectance near 633 nm missed the measured one by 4 percentage points in the median, but by 19 to 28 in copper, TiN and AuAl₂, and in an earlier test by 38 in VN."}, "notes": ["The spectrum is that of independent particles, without local fields or spin–orbit coupling. The free electrons' damping isn't calculated, but taken as 0.1 eV. The transitions between bands are smeared by 0.1 eV, and their lifetimes, which would smooth peaks and dips, are left out.", "A reflectance is a flat surface's at normal incidence, and the colour is that of its mirror reflection in daylight. They and ε are means over polarisations. The film is free-standing and has that mean ε, and the sunlight is AM1.5G. The sphere is far smaller than the wavelength, and a value for a range is a mean over photon energy. The dip is the lowest clear local minimum from 390 to 750 nm, and its place is only rough.", "The lowest plasmon is taken as the first energy at which ε₁ rises through zero with an ε₂ under 2, or under 5 if that zero is sharp. The strongest peak of energy loss can lie far higher. Over 8 eV ε₁ often grazes zero, so the plasmon can be many eV wide, and another zero could have counted. Its energy hasn't been tested against measurement."], "values": {"unscreened_plasma_energy_of_free_electrons_eV": 5.52, "least_unscreened_plasma_energy_over_polarisations_eV": 3.28, "polarisation_of_plasmon_and_onset": "across c", "lowest_plasmon_eV": 15.83, "interband_onset_eV": null, "reflectance_percent": {"450 nm": 51, "550 nm": 49, "633 nm": 52, "650 nm": 53}, "permittivity_at_633_nm": {"ε1": -1.9, "ε2": 15}, "dip_in_reflectance": {"wavelength_nm": 490, "reflectance_percent": 47}, "interband_ε2": {"0.5 eV": 53, "0.75 eV": 41, "1 eV": 24, "1.25 eV": 18, "1.5 eV": 14, "2 eV": 14, "3 eV": 15, "5 eV": 8.8}, "plasmonic_quality_−ε1/ε2_at_633_nm": 0.13, "colour_CIELAB": {"L*": 75, "a*": 3, "b*": -1, "C*": 3}, "sunlight_absorbed_by_an_opaque_piece_percent": 41, "daylight_through_a_10_nm_film_percent": 31, "width_of_hyperbolic_range_eV": 0.0, "absorption_of_a_small_sphere_in_water_um2_per_um3": {"400 to 700 nm": 15, "700 to 1350 nm": 6.6}, "mean_interband_ε2_from_800_to_2500_nm": 29}, "structure": {"cell": {"a": 4.204, "c": 28.242}, "sites": [["Ir", "6c", 0, 0, 0.0982], ["Pd", "3a", 0, 0, 0], ["Sn", "6c", 0, 0, 0.1984], ["Sn", "6c", 0, 0, 0.3826]], "relaxed_in": "r²SCAN", "starting_structure": "a calculated one from the Alexandria database"}, "ground_state": {"method": "r²SCAN", "program": "dft", "energy_above_hull_meV_per_atom": 33, "magnetic_order": "none"}, "notes_on_the_results": {"notes": ["The free electrons' plasma energy is 5.52 eV (6.4 across c and 3.3 along c). The plasmon is given for light polarised across c, where the crystal conducts best. That polarisation's ε₁ first rises through zero at 4.34 eV, but with an ε₂ of 7.4 that is too damped to count as a plasmon. The lowest zero that is sharp, or has little loss, is the plasmon at 15.83 eV.", "Up to 8 eV, the mean ε₂ of the transitions between bands has a local peak of 10 at 4.5 eV. For light polarised across c, the ε₂ of the transitions between bands is already over 1 at 0.3 eV, the lowest energy that is looked at, so no onset is given. A clear window, in which it stays under 1 just above the plasmon, is looked for only where the plasmon lies under 5 eV.", "At 633 nm, by axis, ε is −5.6 + 17i across c and 5.4 + 11i along c. Depending on the polarisation, it reflects 58% across c and 39% along c, a contrast of 20 points by the unrounded values.", "The absorption of a small sphere of it in water has no strong, clear peak between 0.5 and 5 eV, but rises to 56 μm² per μm³ by 5 eV. The sphere's plasmon needs ε₁ near −3.5 and a small ε₂.", "From 1.36 eV to 4.33 eV, ε₁ is negative for one polarisation and positive for another, and that is the widest of several such stretches. But to count as hyperbolic it has to be larger in size than ε₂ in both, and no such range is 0.05 eV wide. Within that stretch it comes nearest at 1.53 eV, where ε is −9.0 + 18i across c and 5.0 + 10i along c."]}, "run_times": {"this_property": ["r²SCAN single point with independent-particle optics (7 atoms, 400 k-points, 113 bands, k·p interpolation between the k-points): 2.2 min on 4 vCPUs (Intel Xeon)."]}}